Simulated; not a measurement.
{"formula": "ScNb2B4", "space_group": "Immm", "property": "electric field gradients and quadrupole couplings", "method": {"name": "r²SCAN", "program": "dft", "known_error": "In our tests on 74 crystals, 83 quadrupole couplings of various elements lay typically 10% from the measured ones, and within 25% four times in five, though small ones can be far off."}, "notes": ["The gradients are for atoms at rest. Vzz is the tensor's principal value of largest size. A coupling is the size of eQVzz/h, for the isotope's tabulated quadrupole moment Q (Stone, IAEA, INDC(NDS)-0833, 2021). A site's number counts its element's sites in the structure's order."], "caution": "Some of these results are doubtful; see the notes after them.", "values": {"sites": {"Sc": {"Vzz_1e21_V_per_m2": 1.22, "asymmetry": 0.18, "isotope": "45Sc", "quadrupole_coupling_size_MHz": 6.47, "highest_NQR_line_MHz": 1.38}, "Nb": {"Vzz_1e21_V_per_m2": 5.35, "asymmetry": 0.48, "isotope": "93Nb", "quadrupole_coupling_size_MHz": 41.4, "highest_NQR_line_MHz": 6.77}, "B1": {"Vzz_1e21_V_per_m2": 0.2, "asymmetry": 0.64, "Vzz_axis": "along a", "isotope": "11B", "quadrupole_coupling_size_MHz": 0.194, "highest_NQR_line_MHz": 0.104}, "B2": {"Vzz_1e21_V_per_m2": -0.07, "asymmetry": 0.45, "Vzz_axis": "along b", "isotope": "11B", "quadrupole_coupling_size_MHz": 0.068, "highest_NQR_line_MHz": 0.035}}}, "structure": {"cell": {"a": 3.13, "b": 3.384, "c": 14.198}, "sites": [["Sc", "2a", 0, 0, 0], ["Nb", "4j", 0.5, 0, 0.185], ["B", "4i", 0, 0, 0.4355], ["B", "4j", 0.5, 0, 0.3673]], "relaxed_in": "r²SCAN", "starting_structure": "a guess, made by putting other elements into another crystal's structure, and relaxing or resizing it with learned potentials"}, "ground_state": {"method": "r²SCAN", "program": "dft", "energy_above_hull_meV_per_atom": 11, "magnetic_order": "none"}, "notes_on_the_results": {"notes": ["By Löwdin's projections, B1's p orbital along the axis of Vzz holds 0.83 electrons, and the two across it 0.90 each on average; B2's p orbital along the axis of Vzz holds 0.92 electrons, and the two across it 0.87 each on average. These counts move charge from anions to cations, so they compare only between sites with like neighbours, and to about 0.03 electron. In our tests an imbalance of under 0.2 electron followed the gradient poorly.", "At Sc and Nb, a coarser mesh of k-points may change the gradient by up to a quarter, or by 0.04 × 10²¹ V/m² where it is small."]}, "run_times": {"this_property": ["r²SCAN single point with electric field gradients, 2 runs (7 atoms): 6 s (2,560 k-points) and 11 s (5,400 k-points) on 16 vCPUs (AMD EPYC).", "r²SCAN single point (7 atoms, 1,296 k-points): 16 s on 4 vCPUs (AMD EPYC).", "Together these used 5.6 vCPU-minutes."]}}